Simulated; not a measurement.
{"formula": "SrMgAu2Ge", "space_group": "Imm2", "property": "optical response and colour of a metal", "method": {"name": "r²SCAN", "program": "dft", "known_error": "In our tests on 21 metals, its reflectance near 633 nm missed the measured one by 4 percentage points in the median, but by 19 to 28 in copper, TiN and AuAl₂, and in an earlier test by 38 in VN."}, "notes": ["The spectrum is that of independent particles, without local fields or spin–orbit coupling. The free electrons' damping isn't calculated, but taken as 0.1 eV. The transitions between bands are smeared by 0.1 eV, and their lifetimes, which would smooth peaks and dips, are left out.", "r²SCAN puts the filled d bands of Au too high, so any transitions from them begin too low, in a true metal by some tenths of an eV.", "The lowest plasmon is taken as the first energy at which ε₁ rises through zero with an ε₂ under 2, or under 5 if that zero is sharp. The strongest peak of energy loss can lie far higher. Over 8 eV ε₁ often grazes zero, so the plasmon can be many eV wide, and another zero could have counted. Its energy hasn't been tested against measurement."], "values": {"unscreened_plasma_energy_of_free_electrons_eV": 5.15, "least_unscreened_plasma_energy_over_polarisations_eV": 3.57, "polarisation_of_plasmon_and_onset": "along a", "lowest_plasmon_eV": 12.2, "interband_onset_eV": null, "reflectance_percent": {"450 nm": 48, "550 nm": 55, "633 nm": 54, "650 nm": 54}, "permittivity_at_633_nm": {"ε1": -3.8, "ε2": 13}, "interband_ε2": {"0.5 eV": 60, "0.75 eV": 24, "1 eV": 11, "1.25 eV": 11, "1.5 eV": 15, "2 eV": 13, "3 eV": 10, "5 eV": 5.4}, "plasmonic_quality_−ε1/ε2_at_633_nm": 0.28, "colour_CIELAB": {"L*": 79, "a*": -2, "b*": 5, "C*": 6}, "sunlight_absorbed_by_an_opaque_piece_percent": 41, "daylight_through_a_10_nm_film_percent": 32, "width_of_hyperbolic_range_eV": 0.0, "absorption_of_a_small_sphere_in_water_um2_per_um3": {"400 to 700 nm": 22, "700 to 1350 nm": 7.6}, "mean_interband_ε2_from_800_to_2500_nm": 20}, "structure": {"cell": {"a": 4.161, "b": 4.473, "c": 11.928}, "sites": [["Sr", "2a", 0, 0, 0], ["Mg", "2b", 0, 0.5, 0.2517], ["Au", "2a", 0, 0, 0.6017], ["Au", "2b", 0, 0.5, 0.7572], ["Ge", "2a", 0, 0, 0.3863]], "relaxed_in": "r²SCAN", "starting_structure": "a calculated one from the Alexandria database"}, "ground_state": {"method": "r²SCAN", "program": "dft", "energy_above_hull_meV_per_atom": 87, "magnetic_order": "none"}, "notes_on_the_results": {"notes": ["A reflectance is a flat surface's at normal incidence, and the colour is that of its mirror reflection in daylight. They and ε are means over polarisations. The film is free-standing, and the sunlight is AM1.5G. The sphere is far smaller than the wavelength, and a value for a range is a mean over photon energy.", "The crystal is so anisotropic that the film is calculated from the whole tensor of ε, and not from its mean. The film's value is the daylight that passes through flat grains which are much wider than the wavelength, averaged over all their orientations, for unpolarised light that falls face on. A single crystal 10 nm thick would pass 29 to 35%, depending on its orientation. A film whose grains are far smaller than its thickness would pass 33%, by Bruggeman's effective medium. We haven't tested either model of the grains against a measured film, and grains of a size between them can give a value outside both.", "The free electrons' plasma energy is 5.15 eV (5.8 along a, 3.6 along b and 5.8 along c). The plasmon is given for light polarised along a, where the crystal conducts best. That polarisation's ε₁ first rises through zero at 3.82 eV, but with an ε₂ of 4.6 that is too damped to count as a plasmon. With such a loss a zero counts only if its width is under a fifth of its energy, and this one's width is 1.43 eV. The lowest zero that is sharp, or has little loss, is the plasmon at 12.20 eV.", "Up to 8 eV, the mean ε₂ of the transitions between bands has a local peak of 15 at 1.6 eV. For light polarised along a, the ε₂ of the transitions between bands is already over 1 at 0.3 eV, the lowest energy that is looked at, so no onset is given. A clear window, in which it stays under 1 just above the plasmon, is looked for only where the plasmon lies under 5 eV.", "At 633 nm, by axis, ε is −7.9 + 15i along a, 8.2 + 8.5i along b and −12 + 17i along c. Depending on the polarisation, it reflects 62% along a, 34% along b and 67% along c, a contrast of 34 points by the unrounded values.", "The absorption of a small sphere of it in water has no strong, clear peak between 0.5 and 5 eV, but rises to 84 μm² per μm³ by 5 eV. The sphere's plasmon needs ε₁ near −3.5 and a small ε₂.", "From 1.10 eV to 2.85 eV, ε₁ is negative for one polarisation and positive for another, and that is the widest of several such stretches. But to count as hyperbolic it has to be larger in size than ε₂ in both, and no such range is 0.05 eV wide. Within that stretch it comes nearest at 2.22 eV, where ε is −6.8 + 9.5i along a, 10 + 12i along b and −9.6 + 12i along c."]}, "run_times": {"this_property": ["r²SCAN single point with independent-particle optics (5 atoms, 540 k-points, 270-point k-mesh for the optics, 75 bands, k·p interpolation between the k-points): 98 s on 4 vCPUs (Intel Xeon)."]}}